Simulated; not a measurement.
{"formula": "Rb2TbHoO4", "space_group": "P2/m", "property": "band gap", "method": {"name": "HSE06, without phonons or spin–orbit coupling", "program": "our DFT code", "known_error": "In our tests on crystals other than halides to which it gave 4 to 6 eV, HSE06 missed 14 measured band gaps by 0.4 eV on average, nearly always too narrow, and 28 edges of absorption by as much, either way."}, "notes": ["Real 4f levels can lie within the gap, and absorb light below it.", "Coordinates of k are in the reciprocal axes of the conventional cell.", "The remaining notes are on the crystal's structure and ground state.", "Tb and Ho are calculated as trivalent, with their 4f electrons held in the core, so those moments and levels are left out. Their PAW files are pslibrary's, regenerated with an added f projector that was set by agreement with VASP."], "values": {"band_gap_eV": 5.04, "gap_type": "indirect", "valence_top_at": "Γ", "conduction_bottom_at": "zone-boundary point k = (0.5, 0.5, −0.5)", "least_direct_gap_eV": 5.07, "least_direct_gap_at": "Γ"}, "structure": {"cell": {"a": 6.026, "b": 3.479, "c": 6.811, "beta": 107.15}, "sites": [["Rb", "1a", 0, 0, 0], ["Rb", "1e", 0.5, 0.5, 0], ["Tb", "1f", 0, 0.5, 0.5], ["Ho", "1g", 0.5, 0, 0.5], ["O", "2m", 0.2282, 0, 0.6761], ["O", "2n", 0.2775, 0.5, 0.3245]], "relaxed_in": "r²SCAN", "starting_structure": "a calculated one from the Alexandria database"}, "ground_state": {"method": "r²SCAN", "program": "our DFT code", "energy_above_hull_meV_per_atom": 1, "band_gap_eV": 4.04, "magnetic_order_without_4f_moments": "none"}, "notes_on_the_results": {"notes": ["The remaining notes are on the crystal's structure and ground state.", "Tb's filled 4f level can really lie above the anions' bands, and narrow the gap greatly. Tb₂O₃'s measured optical gap is 3.8 eV (quoted by Gillen et al., arXiv:1208.0503), while in our test HSE06 gave 5.1 with Tb's 4f shell frozen."]}, "run_times": {"this_property": ["Our DFT code, HSE06 single point with band energies (8 atoms, 48 k-points, bands at 5 k-points): 1.7 min on 16 vCPUs (Intel Xeon)."]}}